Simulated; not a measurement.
{"formula": "CsMgH3", "space_group": "R-3m", "property": "infrared spectrum", "method": {"name": "r²SCAN, from the harmonic vibrations at Γ and the Born charges", "program": "dft", "known_error": "In our tests of r²SCAN on 200 measured infrared and Raman lines of 41 crystals, half of the frequencies were within 1.6% and nine in ten within 7%, soft ones worst, but no intensity was compared with a measurement."}, "notes": ["By symmetry, the optical modes are 4A1g + 5Eg, seen in Raman spectra alone; 7A2u + 9Eu, seen in infrared spectra alone; and 2A1u + A2g, seen in neither.", "Only a few kinds of bond are examined in naming a mode's motion, so it may also stretch others.", "The lines are at their harmonic, transverse frequencies. Stability away from Γ wasn't calculated. Intensities are areas, averaged over directions and for a mole of the formula as it's written. A relative one has the largest as 100, and is null where symmetry forbids the line. Brackets give the direction of the field that is absorbed. Only the main shares of the kinetic energy are given.", "The remaining notes are on the crystal's structure and ground state.", "The measured crystal that matches it was made under high pressure, and may be only metastable at normal pressure.", "The gap in r²SCAN is typically 20 to 30% too narrow, by our tests."], "structure": {"cell": {"a": 6.232, "c": 22.249}, "sites": [["Cs", "3a", 0, 0, 0], ["Cs", "6c", 0, 0, 0.2132], ["Mg", "3b", 0, 0, 0.5], ["Mg", "6c", 0, 0, 0.3791], ["H", "9e", 0.5, 0, 0], ["H", "18h", 0.1362, 0.8638, 0.5591]], "relaxed_in": "r²SCAN", "starting_structure": "a measured one, of the deuterated compound, from the Crystallography Open Database"}, "values": {"infrared_active_lines": 16, "strongest_line_cm-1": 680, "its_intensity_km_per_mol": 3755, "total_intensity_km_per_mol": 8845, "highest_polar_longitudinal_frequency_cm-1": 1205, "lines": [{"frequency_cm-1": 57, "symmetry": "A2u (∥ c)", "relative_intensity": 0, "raman_active": false, "kinetic_energy": "Cs 97%"}, {"frequency_cm-1": 67, "symmetry": "A1g", "relative_intensity": null, "raman_active": true, "kinetic_energy": "Cs 100%"}, {"frequency_cm-1": 68, "symmetry": "Eu (⊥ c)", "relative_intensity": 0, "raman_active": false, "kinetic_energy": "Cs 96%"}, {"frequency_cm-1": 72, "symmetry": "Eg", "relative_intensity": null, "raman_active": true, "kinetic_energy": "Cs 100%"}, {"frequency_cm-1": 122, "symmetry": "A2u (∥ c)", "relative_intensity": 0, "raman_active": false, "kinetic_energy": "Mg 74%, Cs 20%"}, {"frequency_cm-1": 158, "symmetry": "Eu (⊥ c)", "relative_intensity": 0, "raman_active": false, "kinetic_energy": "Mg 78%, Cs 17%"}, {"frequency_cm-1": 187, "symmetry": "Eu (⊥ c)", "relative_intensity": 1, "raman_active": false, "kinetic_energy": "Mg 93%"}, {"frequency_cm-1": 222, "symmetry": "Eg", "relative_intensity": null, "raman_active": true, "kinetic_energy": "Mg 97%"}, {"frequency_cm-1": 301, "symmetry": "A1g", "relative_intensity": null, "raman_active": true, "kinetic_energy": "Mg 99%"}, {"frequency_cm-1": 401, "symmetry": "A2u (∥ c)", "relative_intensity": 0, "raman_active": false, "kinetic_energy": "Mg 98%"}, {"frequency_cm-1": 494, "symmetry": "A2g", "relative_intensity": null, "raman_active": false, "kinetic_energy": "H 100%"}, {"frequency_cm-1": 524, "symmetry": "A1u", "relative_intensity": null, "raman_active": false, "kinetic_energy": "H 100%"}, {"frequency_cm-1": 531, "symmetry": "Eu (⊥ c)", "relative_intensity": 26, "raman_active": false, "kinetic_energy": "H 98%"}, {"frequency_cm-1": 659, "symmetry": "A1u", "relative_intensity": null, "raman_active": false, "kinetic_energy": "H 100%"}, {"frequency_cm-1": 670, "symmetry": "A2u (∥ c)", "relative_intensity": 64, "raman_active": false, "kinetic_energy": "H 93%"}, {"frequency_cm-1": 680, "symmetry": "Eu (⊥ c)", "relative_intensity": 100, "raman_active": false, "kinetic_energy": "H 94%"}, {"frequency_cm-1": 680, "symmetry": "Eg", "relative_intensity": null, "raman_active": true, "kinetic_energy": "H 98%"}, {"frequency_cm-1": 728, "symmetry": "Eu (⊥ c)", "relative_intensity": 0, "raman_active": false, "kinetic_energy": "H 100%"}, {"frequency_cm-1": 839, "symmetry": "Eg", "relative_intensity": null, "raman_active": true, "kinetic_energy": "H 100%", "motion": "stretches Mg–H"}, {"frequency_cm-1": 841, "symmetry": "Eu (⊥ c)", "relative_intensity": 4, "raman_active": false, "kinetic_energy": "H 99%", "motion": "stretches Mg–H"}, {"frequency_cm-1": 874, "symmetry": "A2u (∥ c)", "relative_intensity": 19, "raman_active": false, "kinetic_energy": "H 97%", "motion": "stretches Mg–H"}, {"frequency_cm-1": 974, "symmetry": "Eu (⊥ c)", "relative_intensity": 11, "raman_active": false, "kinetic_energy": "H 100%", "motion": "stretches Mg–H"}, {"frequency_cm-1": 992, "symmetry": "Eg", "relative_intensity": null, "raman_active": true, "kinetic_energy": "H 100%", "motion": "stretches Mg–H"}, {"frequency_cm-1": 1008, "symmetry": "Eu (⊥ c)", "relative_intensity": 9, "raman_active": false, "kinetic_energy": "H 99%", "motion": "stretches Mg–H"}, {"frequency_cm-1": 1083, "symmetry": "A1g", "relative_intensity": null, "raman_active": true, "kinetic_energy": "H 99%", "motion": "stretches Mg–H"}, {"frequency_cm-1": 1156, "symmetry": "A2u (∥ c)", "relative_intensity": 0, "raman_active": false, "kinetic_energy": "H 99%", "motion": "stretches Mg–H"}, {"frequency_cm-1": 1205, "symmetry": "A2u (∥ c)", "relative_intensity": 0, "raman_active": false, "kinetic_energy": "H 100%", "motion": "stretches Mg–H"}, {"frequency_cm-1": 1219, "symmetry": "A1g", "relative_intensity": null, "raman_active": true, "kinetic_energy": "H 100%", "motion": "stretches Mg–H"}]}, "ground_state": {"method": "r²SCAN", "program": "dft", "energy_above_hull_meV_per_atom": 0, "magnetic_order": "none"}, "notes_on_the_results": {"notes": ["The Born charges, as means over directions and each element's atoms, are 1.15 for Cs, 1.76 for Mg and −0.97 for H. A line's dipole needn't follow from the mean Born charges, since their principal values run from −1.36 to −0.83 for H."]}, "run_times": {"this_property": ["r²SCAN DFPT Γ-point phonons, permittivity and Born charges with their ground state (15 atoms, 49 k-points, further k-points of its own for the field's response): 17 s on 16 vCPUs (AMD EPYC)."]}}